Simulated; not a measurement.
{"formula": "WRh2Cu", "space_group": "Pmmn", "property": "orbital make-up of the electronic states", "method": {"name": "r²SCAN, with Löwdin's projections of the states", "program": "our DFT code", "known_error": "In our tests on 61 crystals, our DFT code and VASP agreed within 0.05 eV on a centre and 1 point on a share nine times in ten, but another choice of orbitals often changes a share by 10 to 60% of itself, and typically moves a centre by 0.1 eV, or by 0.3 for an early metal's d and 0.7 for a metal's p."}, "notes": ["Our DFT code projects the states on free atoms' orbitals, made orthogonal by Löwdin's method, and our own script averages over energy, so counts and shares are approximate.", "A shell's centre is the mean energy of the middle 80% of its filled states, over all its element's atoms, and its marks are the means around their 10% and 90% points. Its count includes its share of the bonds, so a formally empty shell has one too.", "Energies are from the Fermi level, and states are counted down to −12 eV, or −17 for W 5d. A shell may have gaps between its marks, so its centre is a mean and needn't be a level. Weight in a distant band can pull a mark far out, and the centre too.", "Densities of states are of both spins, and are converged to about 5%, except beside narrow peaks and in dips. Those at the Fermi level are averaged over about 0.1 eV, so beside a steep edge they take in its tail.", "The rest of the states lies in shells that aren't named, such as most elements' outer s, or in no orbital, as between the atoms. Most metals' empty p shells aren't projected on, so their neighbours' counts and shares take in part of that weight.", "These states are calculated without spin–orbit coupling, which would split W 5d."], "values": {"filled_shells": {"W 5d": {"electrons_per_atom": 4.8, "centre_eV": -3.4, "lower_mark_eV": -5.8, "upper_mark_eV": -0.8}, "Rh 4d": {"electrons_per_atom": 8.3, "centre_eV": -3.25, "lower_mark_eV": -5.6, "upper_mark_eV": -1.0}, "Cu 3d": {"electrons_per_atom": 9.6, "centre_eV": -3.33, "lower_mark_eV": -5.0, "upper_mark_eV": -1.8}}, "states_at_the_fermi_level_per_eV_per_atom": 0.42, "mean_states_per_eV_per_atom_in_ranges_from_the_fermi_level": {"−1.5 to 0 eV": 0.81, "−0.3 to 0 eV": 0.55, "0 to 0.3 eV": 0.38, "0 to 1.5 eV": 0.66}, "shares_at_the_fermi_level_percent": {"Rh 4d": 45, "W 5d": 30, "Cu 3d": 8, "the rest": 17}, "states_at_the_fermi_level_per_eV_per_atom_of_its_element": {"W 5d": 0.51, "Rh 4d": 0.37, "Cu 3d": 0.13}}, "structure": {"origin_choice": 2, "cell": {"a": 4.337, "b": 5.457, "c": 4.601}, "sites": [["W", "2a", 0.25, 0.25, 0.1652], ["Rh", "4e", 0.25, 0.0023, 0.6833], ["Cu", "2b", 0.25, 0.75, 0.177]], "relaxed_in": "r²SCAN", "starting_structure": "a calculated one from the Alexandria database"}, "ground_state": {"method": "r²SCAN", "program": "our DFT code", "energy_above_hull_meV_per_atom": 40, "magnetic_order": "none"}, "notes_on_the_results": {"notes": ["Within 1.5 eV of the Fermi level the density of states, per eV and atom and averaged over about 0.1 eV, is highest (1.23) at −1.05 eV. Within 1.5 eV of the Fermi level it is lowest (0.37) at +0.15 eV."]}, "run_times": {"this_property": ["Our DFT code, r²SCAN single point with density of states (8 atoms, 448 k-points, 2,520-point k-mesh for the density of states): 22 s on 16 vCPUs (AMD EPYC)."]}}